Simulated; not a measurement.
{"formula": "Sm3NiAlS7", "space_group": "P6_3", "property": "infrared spectrum", "method": {"name": "r²SCAN, from the harmonic vibrations at Γ and the Born charges, with those charges from Berry phases, and with the electronic permittivity in HSE06", "program": "our DFT code", "known_error": "In our tests of r²SCAN on 200 measured infrared and Raman lines of 41 crystals, half of the frequencies were within 1.6% and nine in ten within 7%, soft ones worst, but no intensity was compared with a measurement; none of those tests used our PAW files with 4f in the core or was on a magnet."}, "notes": ["By symmetry, the optical modes are 12E2, seen in Raman spectra alone; 11A + 11E1, seen in both Raman and infrared spectra; and 12B, seen in neither.", "Only a few kinds of bond are examined in naming a mode's motion, so it may also stretch others.", "The lines are at their harmonic, transverse frequencies. Stability away from Γ wasn't calculated. Intensities are areas, averaged over directions and for a mole of the formula as it's written. A relative one has the largest as 100, and is null where symmetry forbids the line. Brackets give the direction of the field that is absorbed. Only the main shares of the kinetic energy are given.", "The remaining notes are on the crystal's structure and ground state.", "Sm is calculated as trivalent, with its 4f electrons held in the core, so their moment and levels are left out. Its PAW file is pslibrary's, regenerated with an added f projector that was set by agreement with VASP.", "Sm's empty 4f level may really lie below the conduction band, and narrow the gap.", "r²SCAN can choose the wrong magnetic order, or give one to a crystal that really has none."], "caution": "Some of these results are doubtful; see the notes after them.", "values": {"infrared_active_lines": 22, "strongest_line_cm-1": 210, "its_intensity_km_per_mol": 981, "total_intensity_km_per_mol": 5499, "highest_polar_longitudinal_frequency_cm-1": 498, "lines": [{"frequency_cm-1": 47, "symmetry": "A (∥ c)", "relative_intensity": 0, "raman_active": true, "kinetic_energy": "Sm 87%"}, {"frequency_cm-1": 72, "symmetry": "E2", "relative_intensity": null, "raman_active": true, "kinetic_energy": "Sm 87%"}, {"frequency_cm-1": 74, "symmetry": "B", "relative_intensity": null, "raman_active": false, "kinetic_energy": "Sm 93%"}, {"frequency_cm-1": 80, "symmetry": "E1 (⊥ c)", "relative_intensity": 0, "raman_active": true, "kinetic_energy": "Sm 91%"}, {"frequency_cm-1": 89, "symmetry": "E2", "relative_intensity": null, "raman_active": true, "kinetic_energy": "Sm 87%"}, {"frequency_cm-1": 93, "symmetry": "B", "relative_intensity": null, "raman_active": false, "kinetic_energy": "Sm 79%"}, {"frequency_cm-1": 94, "symmetry": "A (∥ c)", "relative_intensity": 2, "raman_active": true, "kinetic_energy": "Ni 65%, S 21%"}, {"frequency_cm-1": 100, "symmetry": "E1 (⊥ c)", "relative_intensity": 6, "raman_active": true, "kinetic_energy": "Sm 74%, Ni 18%"}, {"frequency_cm-1": 102, "symmetry": "E2", "relative_intensity": null, "raman_active": true, "kinetic_energy": "Sm 85%"}, {"frequency_cm-1": 122, "symmetry": "E1 (⊥ c)", "relative_intensity": 5, "raman_active": true, "kinetic_energy": "S 38%, Ni 35%, Sm 22%"}, {"frequency_cm-1": 131, "symmetry": "B", "relative_intensity": null, "raman_active": false, "kinetic_energy": "Sm 90%"}, {"frequency_cm-1": 137, "symmetry": "E2", "relative_intensity": null, "raman_active": true, "kinetic_energy": "Ni 70%, S 24%"}, {"frequency_cm-1": 145, "symmetry": "E1 (⊥ c)", "relative_intensity": 63, "raman_active": true, "kinetic_energy": "S 47%, Sm 30%, Al 22%"}, {"frequency_cm-1": 149, "symmetry": "E2", "relative_intensity": null, "raman_active": true, "kinetic_energy": "S 54%, Al 31%"}, {"frequency_cm-1": 158, "symmetry": "B", "relative_intensity": null, "raman_active": false, "kinetic_energy": "Ni 71%, S 21%"}, {"frequency_cm-1": 163, "symmetry": "A (∥ c)", "relative_intensity": 6, "raman_active": true, "kinetic_energy": "Sm 88%"}, {"frequency_cm-1": 167, "symmetry": "A (∥ c)", "relative_intensity": 25, "raman_active": true, "kinetic_energy": "S 70%, Sm 21%"}, {"frequency_cm-1": 181, "symmetry": "B", "relative_intensity": null, "raman_active": false, "kinetic_energy": "S 96%"}, {"frequency_cm-1": 188, "symmetry": "A (∥ c)", "relative_intensity": 71, "raman_active": true, "kinetic_energy": "S 73%"}, {"frequency_cm-1": 190, "symmetry": "E2", "relative_intensity": null, "raman_active": true, "kinetic_energy": "S 80%, Ni 17%"}, {"frequency_cm-1": 198, "symmetry": "E1 (⊥ c)", "relative_intensity": 6, "raman_active": true, "kinetic_energy": "S 85%"}, {"frequency_cm-1": 199, "symmetry": "A (∥ c)", "relative_intensity": 11, "raman_active": true, "kinetic_energy": "S 81%"}, {"frequency_cm-1": 203, "symmetry": "E2", "relative_intensity": null, "raman_active": true, "kinetic_energy": "S 84%"}, {"frequency_cm-1": 210, "symmetry": "E1 (⊥ c)", "relative_intensity": 100, "raman_active": true, "kinetic_energy": "S 74%, Ni 18%"}, {"frequency_cm-1": 211, "symmetry": "B", "relative_intensity": null, "raman_active": false, "kinetic_energy": "S 59%, Sm 20%, Al 17%"}, {"frequency_cm-1": 227, "symmetry": "E1 (⊥ c)", "relative_intensity": 21, "raman_active": true, "kinetic_energy": "S 89%"}, {"frequency_cm-1": 232, "symmetry": "E2", "relative_intensity": null, "raman_active": true, "kinetic_energy": "S 96%"}, {"frequency_cm-1": 239, "symmetry": "A (∥ c)", "relative_intensity": 1, "raman_active": true, "kinetic_energy": "S 91%"}, {"frequency_cm-1": 242, "symmetry": "B", "relative_intensity": null, "raman_active": false, "kinetic_energy": "S 86%"}, {"frequency_cm-1": 242, "symmetry": "E1 (⊥ c)", "relative_intensity": 3, "raman_active": true, "kinetic_energy": "S 94%"}, {"frequency_cm-1": 245, "symmetry": "E2", "relative_intensity": null, "raman_active": true, "kinetic_energy": "S 93%"}, {"frequency_cm-1": 258, "symmetry": "E2", "relative_intensity": null, "raman_active": true, "kinetic_energy": "S 94%"}, {"frequency_cm-1": 262, "symmetry": "B", "relative_intensity": null, "raman_active": false, "kinetic_energy": "S 94%"}, {"frequency_cm-1": 267, "symmetry": "A (∥ c)", "relative_intensity": 8, "raman_active": true, "kinetic_energy": "S 82%, Al 18%"}, {"frequency_cm-1": 272, "symmetry": "E1 (⊥ c)", "relative_intensity": 79, "raman_active": true, "kinetic_energy": "S 90%"}, {"frequency_cm-1": 274, "symmetry": "B", "relative_intensity": null, "raman_active": false, "kinetic_energy": "S 91%"}, {"frequency_cm-1": 285, "symmetry": "A (∥ c)", "relative_intensity": 18, "raman_active": true, "kinetic_energy": "S 94%"}, {"frequency_cm-1": 295, "symmetry": "E2", "relative_intensity": null, "raman_active": true, "kinetic_energy": "S 97%"}, {"frequency_cm-1": 298, "symmetry": "B", "relative_intensity": null, "raman_active": false, "kinetic_energy": "S 94%"}, {"frequency_cm-1": 298, "symmetry": "E1 (⊥ c)", "relative_intensity": 5, "raman_active": true, "kinetic_energy": "S 95%"}, {"frequency_cm-1": 362, "symmetry": "A (∥ c)", "relative_intensity": 2, "raman_active": true, "kinetic_energy": "S 99%"}, {"frequency_cm-1": 364, "symmetry": "B", "relative_intensity": null, "raman_active": false, "kinetic_energy": "S 99%"}, {"frequency_cm-1": 439, "symmetry": "E1 (⊥ c)", "relative_intensity": 76, "raman_active": true, "kinetic_energy": "Al 57%, S 43%", "motion": "stretches Al–S"}, {"frequency_cm-1": 454, "symmetry": "E2", "relative_intensity": null, "raman_active": true, "kinetic_energy": "Al 57%, S 42%", "motion": "stretches Al–S"}, {"frequency_cm-1": 477, "symmetry": "A (∥ c)", "relative_intensity": 52, "raman_active": true, "kinetic_energy": "Al 60%, S 40%", "motion": "stretches Al–S"}, {"frequency_cm-1": 482, "symmetry": "B", "relative_intensity": null, "raman_active": false, "kinetic_energy": "Al 62%, S 38%", "motion": "stretches Al–S"}]}, "structure": {"cell": {"a": 9.74, "c": 6.185}, "sites": [["Sm", "6c", 0.1554, 0.3763, 0], ["Ni", "2a", 0, 0, 0.3268], ["Al", "2b", "1/3", "2/3", 0.4242], ["S", "2b", "1/3", "2/3", 0.784], ["S", "6c", 0.0976, 0.2287, 0.5879], ["S", "6c", 0.0922, 0.5691, 0.276]], "relaxed_in": "r²SCAN", "starting_structure": "a calculated one from the Materials Project"}, "ground_state": {"method": "r²SCAN", "program": "our DFT code", "energy_above_hull_meV_per_atom": 0, "magnetic_order_without_4f_moments": "antiferromagnetic"}, "notes_on_the_results": {"notes": ["The field's k-mesh was a little too coarse. So HSE06's response is corrected by half of the change that PBEsol+U shows from that mesh to a converged one, since HSE06's electronic permittivity changed by about that share in our tests. Uncorrected, the mean electronic permittivity is 6.28. In our tests HSE06's electronic permittivity was 5% below the measured one in MnO, and 7 to 25% below PBEsol+U's in four oxides.", "The Born charges, as means over directions and each element's atoms, are 4.12 for Sm, 1.44 for Ni, 2.59 for Al and −2.34 for S. A line's dipole needn't follow from the mean Born charges, since their principal values run from 3.34 to 5.23 for Sm, from 0.98 to 2.37 for Ni and from −2.90 to −1.74 for S.", "The remaining notes are on the crystal's structure and ground state.", "Without a U, the gap in r²SCAN of a compound with moments on an open d shell can be several times too narrow."]}, "run_times": {"this_property": ["Our DFT code, r²SCAN finite-difference Γ-point phonons with their ground state (24 atoms, 45 k-points, spin-polarised): 37 min on 16 vCPUs (Intel Xeon).", "Our DFT code, r²SCAN single point with Berry-phase polarisation, 25 runs (24 atoms, 45 k-points, spin-polarised): 10 to 76 s each on 16 vCPUs, summing to 19 min.", "Our DFT code, HSE06 single point (24 atoms, 12 k-points, spin-polarised): 7.2 min on 16 vCPUs (Intel Xeon).", "Our DFT code, HSE06 DFPT permittivity and Born charges with their ground state (24 atoms, 12 k-points, spin-polarised): 32 min on 32 vCPUs (Intel Xeon).", "Our DFT code, PBEsol+U single point (24 atoms, 36 k-points, spin-polarised): 83 s on 4 vCPUs (AMD EPYC).", "Our DFT code, PBEsol+U single point (24 atoms, 96 k-points, spin-polarised): 73 s on 16 vCPUs (Intel Xeon).", "Our DFT code, PBEsol+U single point with band energies, 2 runs (24 atoms, 96 k-points, spin-polarised): 2.0 min (bands at 60 k-points) and 2.9 min (bands at 41 k-points) on 16 vCPUs (Intel Xeon).", "Our DFT code, PBEsol+U DFPT permittivity and Born charges with their ground state, 2 runs (24 atoms, spin-polarised): 3.7 min (12 k-points) and 12 min (45 k-points, 96-point k-mesh for the field's response in a reduced basis) on 16 vCPUs (Intel Xeon).", "Together these used 40 vCPU-hours."]}}